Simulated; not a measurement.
{"material": "amorphous SiO₂/largely crystalline HfO₂ with an oxide layer of 75% Li and 25% W", "family": "dipole layers between amorphous silica and largely crystalline hafnia", "design": {"dopant": "Li", "codopant": "W", "share": 25}, "added_cations_1e14_per_cm2": {"Li": 5.44, "W": 1.81}, "method": "Learned potentials made this structure. NEP89 quenched the two films, and PET-MAD relaxed them, and then, with every mass set to 25 u, melted the middle of the stack at 5000 K, held it at 3200 K for 4.5 ps, cooled it to 1400 K in 9 ps and then to 100 K, and relaxed it. r²SCAN at 500 eV (PAW, Γ point, dipole correction) then relaxed it for up to 12 steps, towards 0.12 eV/Å. Atoms tagged 0 stayed where the potentials put them, and those tagged 2 moved as one body. The undoped stacks' and crystalline oxides' values were calculated beforehand in the DFT code, with the same PAW files. A threshold shift is the vacuum step of a blank, which is the same stack with a layer of HfO₂, less this stack's.", "check_against_measurements": "This method missed its check: for six elements, differences between mean shifts were 0.32 V off, where 0.25 was allowed and predicting no change gives 0.44. That supports a large change's direction, and not its size. The other quantities are unchecked. No measured shift was compared for Li. No measured shift was compared for W.", "limits": "There is no silicon channel, gate metal or fixed charge, and the layer was put at the interface by hand. The potentials have no explicit long-range electrostatics. PET-MAD's energies favour large dipoles more than r²SCAN's do, so it probably exaggerates differences between layers. The slab's free faces can set its gap. The melt's height is fixed by an assumed volume for each oxide, which the added thickness mostly repeats.", "note": "This is one small glass. Its step scatters from glass to glass by 0.6 to 1.2 V, depending on the layer, so only the mean of many is a prediction. A state's shares are as the DFT code divides it among the atoms, and another division would give other shares.", "zero_of_the_shifts": "The blank only adds HfO₂ to HfO₂, which should shift nothing, yet its vacuum step lies 0.26 ± 0.05 V from that of the stack with no layer, for an unknown cause. So the zero of these shifts is unsure by about that much, and those from the blank were mostly more negative than the measured ones.", "threshold_shift_of_all_cells_V": {"mean": -0.741, "standard_error": 0.079, "cells": 127, "mean_from_the_stack_with_no_layer": -0.474}, "r2SCAN": {"vacuum_step_hafnia_less_silica_eV": -1.521, "slab_gap_eV": 2.72, "highest_filled_state_shares": {"O": 0.93, "Si": 0.05, "Hf": 0.0, "Li": 0.02, "W": 0.0}, "lowest_empty_state_shares": {"O": 0.38, "Si": 0.02, "Hf": 0.02, "Li": 0.01, "W": 0.57}, "threshold_shift_V": 0.226, "largest_force_left_eV_per_angstrom": 0.105, "dopants": {"Li": {"effective_coordination_number": 3.04, "oxygen_bond_angstrom": 1.969, "share_of_its_oxygens_on_Si": 0.76, "share_of_its_oxygens_on_Hf": 0.24}, "W": {"effective_coordination_number": 4.41, "oxygen_bond_angstrom": 1.849, "share_of_its_oxygens_on_Si": 0.5, "share_of_its_oxygens_on_Hf": 0.4}}, "Si_O_Si_bridges": 41, "oxygens_on_one_Si": 14, "O_O_bonds": 0}, "structure_from_the_learned_potentials": {"cell_angstrom": [10.5, 10.5, 28.0], "elements": "O O Si O O O O Si O O O Si O O O Si O Si Si O O O O O O O Si O Si Si O O O Si O O Si O Si O Si O O O O Si O O Si O Si O O O O Si O O Si O O Si Si O O Si Si O Si Si O O O O Hf O O O O O O O O O Hf Hf O Hf Hf O O Hf O Hf O O O Hf O Hf Hf O O O O O O Hf Hf O O O Hf Hf O O Hf O Hf O O Hf O O O Hf O O O O Hf Hf O Hf O O O Hf O O O O Hf Hf O O Li Li W O O O Li Li O O Li W O Li O", "tags": "10001001100001100100101100100110101011111001100111110011100001001111001122121112221222121112211211212121222122111212121122221221111222112111212111111111111111111", "positions_angstrom": [[6.394, 9.098, 9.928], [10.329, 9.98, 5.481], [3.38, 1.358, 6.184], [6.757, 5.049, 8.378], [0.568, 9.488, 10.097], [6.169, 8.656, 5.681], [4.841, 9.188, 7.863], [2.948, 8.047, 11.123], [8.332, 3.031, 12.758], [3.032, 5.545, 5.256], [8.821, 7.913, 5.557], [7.364, 7.682, 6.224], [7.902, 3.769, 6.409], [8.188, 7.402, 10.363], [3.117, 2.103, 10.346], [0.332, 0.782, 6.299], [10.494, 8.426, 7.589], [4.197, 2.065, 9.171], [10.331, 9.633, 8.678], [9.469, 2.91, 8.405], [8.203, 5.77, 12.4], [4.723, 3.605, 9.005], [4.938, 5.584, 10.57], [5.206, 0.837, 9.506], [10.488, 4.592, 6.701], [1.016, 7.548, 5.29], [10.259, 3.522, 9.709], [3.54, 8.05, 5.918], [9.413, 3.357, 6.844], [3.872, 5.443, 11.803], [2.743, 3.66, 15.316], [0.295, 0.471, 7.903], [0.674, 2.648, 10.739], [10.304, 8.426, 5.959], [4.323, 4.609, 13.149], [1.853, 0.997, 5.864], [0.45, 9.249, 11.718], [7.776, 8.276, 12.993], [2.185, 2.939, 11.343], [9.587, 8.952, 15.128], [1.406, 4.716, 15.323], [9.912, 2.078, 5.977], [6.963, 6.157, 5.92], [6.845, 3.965, 10.79], [0.82, 4.649, 9.158], [3.625, 4.202, 6.022], [1.872, 6.428, 7.421], [2.153, 7.151, 10.142], [7.71, 8.497, 9.266], [3.9, 9.175, 10.429], [5.857, 4.569, 9.676], [1.997, 8.902, 12.206], [3.558, 1.579, 7.791], [3.666, 2.724, 5.332], [2.535, 4.565, 11.315], [5.015, 9.718, 9.401], [3.665, 7.004, 12.251], [4.324, 0.111, 5.717], [2.386, 6.914, 5.938], [5.187, 4.408, 6.389], [7.48, 7.823, 7.824], [8.579, 7.271, 11.929], [4.714, 9.126, 6.262], [2.556, 3.998, 7.245], [0.023, 0.03, 12.537], [4.308, 10.099, 15.302], [8.145, 4.231, 11.758], [2.481, 2.412, 12.841], [6.7, 4.818, 6.766], [1.29, 4.928, 7.657], [9.34, 4.415, 10.648], [8.755, 9.712, 9.068], [6.327, 5.782, 22.68], [1.077, 8.536, 20.919], [2.886, 3.436, 17.49], [1.069, 5.809, 20.728], [9.584, 7.24, 18.421], [5.29, 2.108, 12.664], [4.476, 10.193, 16.984], [4.581, 8.538, 20.908], [4.58, 0.563, 20.723], [6.328, 0.532, 22.675], [4.601, 4.843, 17.068], [2.825, 5.784, 22.674], [9.83, 9.656, 21.217], [8.076, 1.819, 22.312], [2.853, 4.711, 19.097], [8.076, 7.068, 22.31], [1.022, 0.972, 18.65], [2.819, 1.965, 18.984], [9.707, 1.968, 18.772], [4.577, 1.821, 22.306], [4.576, 3.287, 20.917], [4.553, 0.9, 18.683], [6.293, 4.656, 19.053], [9.827, 8.221, 22.744], [6.48, 7.197, 18.561], [8.037, 0.838, 18.559], [6.325, 8.224, 22.731], [4.565, 6.132, 18.59], [4.577, 7.073, 22.301], [5.807, 9.515, 15.054], [6.325, 2.974, 22.741], [6.355, 1.986, 18.822], [1.073, 3.284, 20.916], [9.824, 5.779, 22.68], [8.083, 8.533, 20.919], [9.951, 8.906, 17.239], [9.822, 4.403, 21.21], [9.824, 2.972, 22.737], [4.478, 7.615, 17.113], [9.892, 4.694, 18.914], [8.053, 5.931, 18.634], [2.824, 4.404, 21.21], [9.819, 9.94, 19.034], [2.83, 8.223, 22.731], [2.731, 8.718, 17.372], [9.83, 0.531, 22.689], [9.684, 3.419, 17.169], [1.066, 7.632, 17.05], [2.825, 2.973, 22.737], [2.83, 9.656, 21.206], [8.083, 0.558, 20.732], [4.578, 5.808, 20.724], [1.068, 10.153, 17.118], [1.075, 1.82, 22.309], [2.832, 0.532, 22.673], [3.086, 9.05, 15.231], [2.774, 7.22, 18.863], [6.24, 9.925, 18.996], [6.271, 3.427, 17.3], [6.327, 4.405, 21.211], [8.074, 3.28, 20.917], [1.074, 7.07, 22.308], [1.07, 2.481, 17.249], [8.012, 2.244, 16.909], [8.074, 5.808, 20.728], [1.043, 6.186, 18.573], [7.977, 4.761, 17.04], [2.875, 9.925, 19.042], [1.073, 0.561, 20.728], [1.49, 5.049, 16.993], [6.334, 9.656, 21.206], [6.187, 8.732, 17.245], [10.438, 4.025, 15.339], [3.872, 1.01, 14.65], [1.107, 5.86, 10.634], [9.269, 1.356, 12.857], [7.88, 9.143, 14.615], [1.908, 5.966, 14.505], [10.11, 7.83, 12.01], [4.538, 2.3, 17.194], [2.313, 7.697, 13.949], [3.834, 5.469, 15.007], [8.039, 9.911, 17.063], [5.637, 3.146, 15.062], [1.715, 0.623, 13.322], [4.301, 2.759, 13.894], [7.365, 7.798, 15.876], [7.106, 2.204, 13.876], [7.867, 0.361, 14.175]]}, "structure_after_r2SCAN": {"cell_angstrom": [10.5, 10.5, 28.0], "elements": "O O Si O O O O Si O O O Si O O O Si O Si Si O O O O O O O Si O Si Si O O O Si O O Si O Si O Si O O O O Si O O Si O Si O O O O Si O O Si O O Si Si O O Si Si O Si Si O O O O Hf O O O O O O O O O Hf Hf O Hf Hf O O Hf O Hf O O O Hf O Hf Hf O O O O O O Hf Hf O O O Hf Hf O O Hf O Hf O O Hf O O O Hf O O O O Hf Hf O Hf O O O Hf O O O O Hf Hf O O Li Li W O O O Li Li O O Li W O Li O", "tags": "10001001100001100100101100100110101011111001100111110011100001001111001122121112221222121112211211212121222122111212121122221221111222112111212111111111111111111", "positions_angstrom": [[6.394, 9.103, 9.923], [10.329, 9.98, 5.481], [3.38, 1.358, 6.184], [6.757, 5.049, 8.378], [0.57, 9.504, 10.085], [6.169, 8.656, 5.681], [4.841, 9.188, 7.863], [2.915, 8.101, 11.065], [8.304, 3.072, 12.704], [3.032, 5.545, 5.256], [8.821, 7.913, 5.557], [7.364, 7.682, 6.224], [7.902, 3.769, 6.409], [8.207, 7.382, 10.309], [3.046, 2.113, 10.266], [0.332, 0.782, 6.299], [10.494, 8.426, 7.589], [4.198, 2.071, 9.16], [10.331, 9.633, 8.678], [9.469, 2.91, 8.405], [8.206, 5.817, 12.405], [4.723, 3.605, 9.005], [4.879, 5.67, 10.446], [5.216, 0.856, 9.508], [10.488, 4.592, 6.701], [1.016, 7.548, 5.29], [10.209, 3.574, 9.692], [3.54, 8.05, 5.918], [9.413, 3.357, 6.844], [3.797, 5.517, 11.659], [2.594, 3.719, 15.049], [0.295, 0.471, 7.903], [0.604, 2.68, 10.706], [10.304, 8.426, 5.959], [4.247, 4.657, 12.991], [1.853, 0.997, 5.864], [0.42, 9.297, 11.7], [7.658, 8.336, 12.818], [2.125, 2.995, 11.225], [9.465, 9.042, 14.849], [1.234, 4.747, 14.998], [9.912, 2.078, 5.977], [6.963, 6.157, 5.92], [6.782, 4.061, 10.82], [0.783, 4.686, 9.147], [3.625, 4.202, 6.022], [1.872, 6.428, 7.421], [2.137, 7.181, 10.09], [7.709, 8.504, 9.254], [3.88, 9.226, 10.399], [5.83, 4.61, 9.653], [1.966, 8.94, 12.154], [3.558, 1.579, 7.791], [3.666, 2.724, 5.332], [2.485, 4.611, 11.174], [5.023, 9.737, 9.39], [3.636, 7.058, 12.175], [4.324, 0.111, 5.717], [2.386, 6.914, 5.938], [5.187, 4.408, 6.389], [7.48, 7.823, 7.824], [8.555, 7.305, 11.885], [4.714, 9.126, 6.262], [2.556, 3.998, 7.245], [0.006, 0.092, 12.499], [4.173, 10.123, 15.018], [8.116, 4.297, 11.74], [2.4, 2.489, 12.727], [6.7, 4.818, 6.766], [1.29, 4.928, 7.657], [9.282, 4.48, 10.602], [8.752, 9.72, 9.059], [6.124, 5.889, 22.346], [0.874, 8.643, 20.586], [2.687, 3.512, 17.189], [0.865, 5.916, 20.394], [9.393, 7.324, 18.123], [5.183, 2.191, 12.415], [4.322, 10.263, 16.684], [4.378, 8.645, 20.574], [4.376, 0.67, 20.389], [6.124, 0.639, 22.342], [4.408, 4.939, 16.738], [2.621, 5.891, 22.34], [9.626, 9.763, 20.883], [7.872, 1.926, 21.978], [2.648, 4.812, 18.77], [7.872, 7.175, 21.976], [0.829, 1.055, 18.317], [2.621, 2.053, 18.675], [9.518, 2.07, 18.443], [4.374, 1.928, 21.972], [4.372, 3.394, 20.583], [4.363, 0.995, 18.358], [6.098, 4.754, 18.724], [9.623, 8.328, 22.41], [6.277, 7.282, 18.295], [7.852, 0.942, 18.222], [6.121, 8.33, 22.398], [4.369, 6.215, 18.263], [4.373, 7.18, 21.967], [5.654, 9.493, 14.778], [6.121, 3.08, 22.407], [6.171, 2.08, 18.495], [0.869, 3.391, 20.583], [9.621, 5.886, 22.346], [7.88, 8.64, 20.585], [9.757, 8.969, 16.933], [9.619, 4.51, 20.876], [9.62, 3.078, 22.403], [4.3, 7.698, 16.814], [9.691, 4.785, 18.587], [7.857, 6.022, 18.298], [2.62, 4.511, 20.876], [9.612, 10.039, 18.707], [2.627, 8.33, 22.397], [2.535, 8.796, 17.068], [9.627, 0.638, 22.355], [9.494, 3.504, 16.834], [0.872, 7.707, 16.731], [2.621, 3.079, 22.403], [2.626, 9.763, 20.872], [7.879, 0.664, 20.398], [4.375, 5.915, 20.39], [0.872, 10.221, 16.802], [0.872, 1.927, 21.975], [2.628, 0.639, 22.34], [2.92, 9.116, 14.952], [2.572, 7.31, 18.54], [6.066, 10.024, 18.681], [6.092, 3.51, 16.974], [6.124, 4.512, 20.877], [7.87, 3.387, 20.583], [0.87, 7.177, 21.974], [0.884, 2.547, 16.925], [7.835, 2.323, 16.575], [7.871, 5.914, 20.394], [0.844, 6.266, 18.239], [7.793, 4.84, 16.714], [2.684, 10.023, 18.715], [0.869, 0.668, 20.394], [1.283, 5.117, 16.66], [6.13, 9.763, 20.872], [6.014, 8.794, 16.978], [10.273, 4.048, 14.997], [3.774, 1.041, 14.372], [1.014, 5.946, 10.595], [9.197, 1.389, 12.768], [7.734, 9.233, 14.425], [1.736, 5.985, 14.164], [10.074, 7.885, 11.999], [4.339, 2.388, 16.895], [2.16, 7.744, 13.76], [3.675, 5.528, 14.78], [7.848, 10.032, 16.715], [5.549, 3.177, 14.842], [1.684, 0.689, 13.275], [4.204, 2.812, 13.668], [7.301, 7.857, 15.717], [7.004, 2.249, 13.713], [7.708, 0.435, 13.943]]}, "run_times": ["melt and quench of 2 cells with the learned potential PET-MAD, 64 runs (161 atoms): 2,930 to 5,419 s each on 4 vCPUs (AMD EPYC, Intel Xeon).", "r²SCAN relaxation, 127 runs (161 atoms): 95 to 744 s each on 16 vCPUs (AMD EPYC, Intel Xeon).", "HSE06 single point, 4 runs (161 atoms): 447 to 603 s each on 16 vCPUs (AMD EPYC, Intel Xeon)."]}